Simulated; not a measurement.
{"formula": "Ge7Si9", "space_group": "P1", "property": "band gap", "method": {"name": "HSE06, without phonons or spin–orbit coupling, but for the values that name the coupling", "program": "dft", "known_error": "In our tests on 150 semiconductors to which it gave 1 to 4 eV, HSE06 missed the measured gap by 0.3 eV on average, and was up to about 1 eV too narrow in ionic ones."}, "notes": ["HSE06's band edges were sought on its k-mesh, at points where the ground state's bands lie at or near their edges, and where its own levels pointed to a narrower gap. So a place that symmetry doesn't fix is usually taken from those bands, and is only rough.", "Coordinates of k are in the reciprocal axes of the conventional cell."], "structure": {"cell": {"a": 5.534, "b": 7.826, "c": 15.661, "alpha": 90, "beta": 90.01, "gamma": 90.01}, "sites": [["Ge", "1a", 0, 0, 0], ["Ge", "1a", -0.0006, 0.0019, 0.4973], ["Ge", "1a", 0.237, 0.494, 0.8713], ["Ge", "1a", 0.2389, 0.4929, 0.3722], ["Ge", "1a", 0.2396, 0.4938, 0.1248], ["Ge", "1a", 0.2414, 0.496, 0.622], ["Ge", "1a", 0.2481, 0.001, 0.8713], ["Ge", "1a", 0.4939, 0.7503, 0.1257], ["Ge", "1a", 0.4915, 0.7506, 0.3711], ["Ge", "1a", 0.4982, 0.7458, 0.87], ["Ge", "1a", 0.7371, 0.2505, 0.9983], ["Ge", "1a", 0.7436, 0.7462, 0.4991], ["Ge", "1a", 0.7485, 0.7449, 0.9983], ["Ge", "1a", 0.9903, 0.9987, 0.7445], ["Si", "1a", 0.2441, 0.0021, 0.3708], ["Si", "1a", 0.2446, 0.0013, 0.1263], ["Si", "1a", 0.2518, 0.9991, 0.622], ["Si", "1a", 0.491, 0.7489, 0.6234], ["Si", "1a", 0.4927, 0.2452, 0.1258], ["Si", "1a", 0.4964, 0.2449, 0.3727], ["Si", "1a", 0.4963, 0.2463, 0.622], ["Si", "1a", 0.497, 0.2494, 0.8699], ["Si", "1a", 0.7398, 0.2489, 0.4976], ["Si", "1a", 0.74, 0.2506, 0.7458], ["Si", "1a", 0.7417, 0.2463, 0.2486], ["Si", "1a", 0.7439, 0.7447, 0.7443], ["Si", "1a", 0.7515, 0.749, 0.2488], ["Si", "1a", 0.984, 0.4956, 0.2483], ["Si", "1a", 0.986, 0.4966, 0.7459], ["Si", "1a", 0.9885, 0.4937, 0.4974], ["Si", "1a", 0.994, 0, 0.2485], ["Si", "1a", 0.9952, 0.4954, 0.9986]], "relaxed_in": "r²SCAN", "starting_structure": "a calculated one from the Open Quantum Materials Database"}, "values": {"band_gap_eV": 1.03, "gap_type": "indirect", "valence_top_at": "Γ", "conduction_bottom_at": "near k = (0.17, 0, 0)", "least_direct_gap_eV": 1.1, "least_direct_gap_at": "Γ", "band_gap_with_spin_orbit_eV": 0.99}, "ground_state": {"method": "r²SCAN", "program": "dft", "energy_above_hull_meV_per_atom": 8, "band_gap_eV": 0.7, "magnetic_order": "none"}, "notes_on_the_results": {"notes": ["At their nearest, the two edges' k-points lie 0.19 Å⁻¹ apart.", "The gap with spin–orbit coupling is HSE06's, less the 0.04 eV that the coupling takes from the gap in r²SCAN on this structure."]}, "run_times": {"this_property": ["HSE06 single point with band energies (32 atoms, 18 k-points, bands at 6 k-points): 1.8 min on 32 vCPUs (AMD EPYC).", "r²SCAN+SOC single point with band energies (32 atoms, 24 k-points, with a search for the band edges over many further k-points): 3.6 min on 16 vCPUs (AMD EPYC).", "Together these used 1.9 vCPU-hours.", "Of these, the runs added for a study of the band edges with spin–orbit coupling (methods run: r²SCAN+SOC) used 58 vCPU-minutes.", "A calculation may also rest on runs that weren't added for it."]}}